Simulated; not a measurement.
{"formula": "Ca2Fe9O13", "space_group": "C2/m", "property": "magnetic ground state among collinear orders", "method": {"name": "r²SCAN+U (U = 2.5 eV on Fe)", "program": "dft", "known_error": "On oxides and halides with a U in our tests, it told rightly whether a magnet has a net moment or is an antiferromagnet in 158 of 184, missed measured ordered moments by 0.3 μB on average, and gave an order to 10 of 11 that really have none. Its competing phases and elements may have used one too. Put on one zero, their energies agreed within 0.13 meV per atom in nine of ten, but about one magnetic run in fifty ended in another state."}, "notes": ["The moments are spins alone, and a site's is that within a sphere whose radius is about 0.4 of its atom's shortest bond.", "A label such as Fe1 counts that element's sites, in the structure's order."], "caution": "Some of these results are doubtful; see the notes after them.", "values": {"magnetic_order": "antiferromagnetic", "kind_of_order_is_decided_in_this_method": false, "net_moment_μB_per_formula_unit": 0.0, "site_moments_μB": {"Fe1": [3.95, -3.95], "Fe2": [3.33, -3.33], "Fe3": [3.27, -3.27], "Fe4": [3.87, -3.87], "Fe5": [3.61, -3.61], "O2": [0.15, -0.15], "O3": [0.15, -0.15], "O4": [0.07, -0.07], "O5": [0.16, -0.16], "O6": [0.13, -0.13], "O7": [0.04, -0.04]}, "list_of_orders": [{"order": "the ground state's order (spins opposed in all of the Fe2–Fe4 pairs at 3.04 Å, all of the Fe3–Fe5 pairs at 3.04 Å, all of the Fe1–Fe3 pairs at 3.08 Å, all of the Fe2–Fe2 pairs at 3.10 Å, all of the Fe4–Fe5 pairs at 3.49 Å, all of the Fe2–Fe4 pairs at 4.30 Å, all of the Fe3–Fe5 pairs at 4.30 Å and all of the Fe2–Fe2 pairs at 4.33 Å)", "energy_meV_per_magnetic_atom": -75}, {"order": "spins opposed in all of the Fe2–Fe4 pairs at 3.04 Å, all of the Fe3–Fe5 pairs at 3.04 Å, half of the Fe1–Fe3 pairs at 3.08 Å, all of the Fe2–Fe2 pairs at 3.10 Å, all of the Fe4–Fe5 pairs at 3.49 Å, all of the Fe2–Fe4 pairs at 4.30 Å, all of the Fe3–Fe5 pairs at 4.30 Å and all of the Fe2–Fe2 pairs at 4.33 Å", "energy_meV_per_magnetic_atom": -66}, {"order": "spins opposed in all of the Fe2–Fe4 pairs at 3.04 Å, all of the Fe3–Fe5 pairs at 3.04 Å, none of the Fe1–Fe3 pairs at 3.08 Å, 1/3 of the Fe2–Fe2 pairs at 3.10 Å, all of the Fe4–Fe5 pairs at 3.49 Å, all of the Fe2–Fe4 pairs at 4.30 Å, all of the Fe3–Fe5 pairs at 4.30 Å and all of the Fe2–Fe2 pairs at 4.33 Å", "energy_meV_per_magnetic_atom": -66}, {"order": "parallel spins", "energy_meV_per_magnetic_atom": 0}]}, "structure": {"cell": {"a": 10.231, "b": 3.026, "c": 16.728, "beta": 98.71}, "sites": [["Ca", "4i", 0.2765, 0, 0.2719], ["Fe", "2a", 0, 0, 0], ["Fe", "4i", 0.1488, 0, 0.5391], ["Fe", "4i", 0.2569, 0, 0.9176], ["Fe", "4i", 0.4431, 0, 0.6221], ["Fe", "4i", 0.5011, 0, 0.8313], ["O", "2d", 0, 0.5, 0.5], ["O", "4i", 0.0797, 0, 0.6434], ["O", "4i", 0.1012, 0, 0.1131], ["O", "4i", 0.1355, 0, 0.8171], ["O", "4i", 0.1901, 0, 0.4219], ["O", "4i", 0.3774, 0, 0.0294], ["O", "4i", 0.392, 0, 0.7275]], "relaxed_in": "r²SCAN+U (U = 2.5 eV on Fe)", "starting_structure": "a calculated one from the Materials Project"}, "ground_state": {"method": "r²SCAN+U", "program": "dft", "energy_above_hull_meV_per_atom": 27}, "notes_on_the_results": {"notes": ["By their coarse meshes of k-points, the list's energies can be several meV off.", "Started from a learned potential's guess instead, DFT relaxes the crystal into another form, with space group C2/m and 10.59 Å³ per atom, which is 8 meV per atom lower. That form is antiferromagnetic, with moments of up to 3.88 μB within atomic spheres.", "Another structure of this formula, one from the Materials Project in space group C2/m too, with much the same sites, lies 8 meV per atom below the crystal.", "The lowest calculated mixture of competing phases rests on the fitted energy of Fe, with which that metal's compounds are usually off by 0.1 eV for each of its atoms, and seldom by over 0.3. Alloys and other metal-rich compounds of Fe are left out in r²SCAN+U, and one of them might lower the mixture.", "The magnetic order is undecided, since the lowest states are too close to rank with confidence. One of them has a net moment of 6.0 μB per formula unit, and the values are for another. Spins are opposed in half of the Fe2–Fe2 pairs at 3.02 Å and in none of the Fe1–Fe1 pairs at 3.03 Å. The spins form alternating (001) layers, 1.3 to 3.5 Å apart. The pairs that O bridges at over 140° are Fe–O–Fe at 4.31 to 4.54 Å (166 to 180°), all opposed.", "This is the lowest state found from 75 collinear starts. The list's distances and energies, per Fe, are from rougher runs with fewer k-points, on the structure relaxed from parallel spins. With the two compared states relaxed and with the full k-points, this state lies 81 meV per Fe below parallel spins. The gap depends on the order: in r²SCAN+U and on the same k-points, another state, with a net moment of 6.0 μB per formula unit, has a gap of 0.24 eV. The list leaves out further states, from −65 up.", "The electrons with a U may settle in several states, and this is the lowest that a search found in this cell.", "The crystal comes out as a metal with its U, which suits insulators: a U favours moments, and an order of charges or orbitals that would open a gap can be missed."]}}